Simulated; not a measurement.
{"formula": "Ca6Au2Sn7", "space_group": "C2/m", "property": "Mössbauer parameters", "of": {"nucleus": "119Sn"}, "method": {"name": "r²SCAN", "program": "dft", "known_error": "In our tests its isomer shifts missed 27 measured ones by 0.12 mm/s on average, and its splittings were typically a quarter off, and too large for tin(II)."}, "notes": ["The parameters are for atoms at rest. Velocities are for the γ ray of 23.87 keV. The splitting has the sign of eQVzz, for the excited level's tabulated quadrupole moment Q of −132 mb (Stone, IAEA, INDC(NDS)-0833, 2021). A site's number counts its element's sites in the structure's order.", "The isomer shift is against CaSnO₃ or SnO₂, from the density at the nucleus by a straight line that is fitted to the measured shifts of 27 sites. How well it ranks similar crystals hasn't been tested.", "Spin–orbit coupling is left out, which can move the gradients at and beside Au and Sn. In our tests it moved some heavy elements' by next to nothing, and Bi's in Bi₂Se₃ by over half."], "structure": {"cell": {"a": 14.525, "b": 4.599, "c": 12.551, "beta": 94.37}, "sites": [["Ca", "4i", 0.1968, 0, 0.7926], ["Ca", "4i", 0.3663, 0, 0.4952], ["Ca", "4i", 0.4587, 0, 0.7966], ["Au", "4i", 0.1759, 0, 0.1174], ["Sn", "2a", 0, 0, 0], ["Sn", "4i", 0.01, 0, 0.6176], ["Sn", "4i", 0.1823, 0, 0.3353], ["Sn", "4i", 0.3484, 0, 0.0235]], "relaxed_in": "r²SCAN", "starting_structure": "a guess, made by putting other elements into another crystal's structure, and relaxing or resizing it with learned potentials"}, "values": {"sites": {"Sn1": {"isomer_shift_mm_per_s": 2.29, "quadrupole_splitting_mm_per_s": 1.6, "Vzz_1e21_V_per_m2": -19.0, "asymmetry": 0.32, "Vzz_axis": "at 52° to its shortest bond (to Au)"}, "Sn2": {"isomer_shift_mm_per_s": 1.99, "quadrupole_splitting_mm_per_s": 1.28, "Vzz_1e21_V_per_m2": -14.2, "asymmetry": 0.73, "Vzz_axis": "along b"}, "Sn3": {"isomer_shift_mm_per_s": 1.9, "quadrupole_splitting_mm_per_s": -1.2, "Vzz_1e21_V_per_m2": 14.5, "asymmetry": 0.03, "Vzz_axis": "towards a neighbouring Sn"}, "Sn4": {"isomer_shift_mm_per_s": 2.16, "quadrupole_splitting_mm_per_s": 1.53, "Vzz_1e21_V_per_m2": -18.5, "asymmetry": 0.01, "Vzz_axis": "along c"}}, "mean_isomer_shift_mm_per_s": 2.05}, "ground_state": {"method": "r²SCAN", "program": "dft", "energy_above_hull_meV_per_atom": 35, "magnetic_order": "none"}, "notes_on_the_results": {"notes": ["By Löwdin's projections, Sn1's valence shell holds 1.55 s and 2.85 p electrons, of which the p orbital along the axis of Vzz holds 1.20 electrons, and the two across it 0.83 each on average; Sn3's valence shell holds 1.45 s and 3.31 p electrons, of which the p orbital along the axis of Vzz holds 0.91 electrons, and the two across it 1.20 each on average; Sn4's valence shell holds 1.54 s and 3.01 p electrons, of which the p orbital along the axis of Vzz holds 1.22 electrons, and the two across it 0.89 each on average. These counts move charge from anions to cations, so they compare only between sites with like neighbours, and to about 0.03 electron. In our tests such counts followed large changes of a gradient, but not always those of about 10%. In a few test crystals an s electron was worth about +3.6 mm/s of shift, and a p electron −0.4."]}, "run_times": {"this_property": ["r²SCAN single point with electric field gradients, 2 runs (15 atoms): 13 s (225 k-points) and 32 s (540 k-points) on 16 vCPUs (AMD EPYC).", "r²SCAN single point (15 atoms, 225 k-points): 23 s on 16 vCPUs (AMD EPYC).", "Together these used 18 vCPU-minutes."]}}